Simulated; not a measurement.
{"formula": "Ga4SnS7", "space_group": "Pmn2_1", "property": "band gap", "method": {"name": "HSE06, without phonons or spin–orbit coupling, but for the values that name the coupling", "program": "dft", "known_error": "In our tests on 150 semiconductors to which it gave 1 to 4 eV, HSE06 missed the measured gap by 0.3 eV on average, and was up to about 1 eV too narrow in ionic ones."}, "notes": ["HSE06's band edges were sought on its k-mesh, at points where the ground state's bands lie at or near their edges, and where its own levels pointed to a narrower gap. So a place that symmetry doesn't fix is usually taken from those bands, and is only rough.", "The change that spin–orbit coupling makes to the gap is from HSE06 made self-consistent with it.", "In our tests on 16 gaps under 4 eV, HSE06 with the coupling was 0.2 eV narrower than measured on average, and it can be 1 eV narrower in an ionic crystal.", "Coordinates of k are in the reciprocal axes of the conventional cell."], "caution": "The crystal's structure or ground state is in some doubt; see the notes after the results.", "values": {"band_gap_eV": 3.6, "gap_type": "indirect", "valence_top_at": "zone-boundary point k = (0.5, 0, 0)", "conduction_bottom_at": "near k = (0, 0, 0.27)", "least_direct_gap_eV": 3.64, "least_direct_gap_at": "near k = (0, 0, 0.3)", "band_gap_with_spin_orbit_eV": 3.55, "least_direct_gap_with_spin_orbit_eV": 3.61}, "measured": ["Measured on Ga4SnS7 (Pc): band gap 3.1 eV.", "Measured on Ga4SnS7 (monoclinic, Pc): band gap 3.1 eV."], "structure": {"cell": {"a": 14.922, "b": 6.37, "c": 6.007}, "sites": [["Ga", "4b", 0.1233, 0.1581, 0], ["Ga", "4b", 0.2464, 0.6798, 0.007], ["Sn", "2a", 0, 0.4801, 0.5355], ["S", "2a", 0, 0.3497, 0.1034], ["S", "4b", 0.1194, 0.1796, 0.6155], ["S", "4b", 0.121, 0.8293, 0.121], ["S", "4b", 0.2491, 0.6681, 0.6195]], "relaxed_in": "r²SCAN", "starting_structure": "a calculated one from the Alexandria database"}, "ground_state": {"method": "r²SCAN", "program": "dft", "energy_above_hull_meV_per_atom": 11, "band_gap_eV": 2.97, "band_gap_with_spin_orbit_eV": 2.93, "magnetic_order": "none"}, "notes_on_the_results": {"notes": ["The remaining notes are on the crystal's structure and ground state.", "The crystal lies 11 meV per atom above another structure of this formula, a measured one (COD 4001920) in space group Pc."]}, "run_times": {"this_property": ["HSE06 single point with band energies (24 atoms, 18 k-points, bands at 10 k-points): 35 s on 32 vCPUs (AMD EPYC).", "HSE06 single point with band energies (24 atoms, 8 k-points, bands at 5 k-points): 30 s on 16 vCPUs (AMD EPYC).", "HSE06+SOC single point with band energies (24 atoms, 8 k-points, bands at 5 k-points): 3.4 min on 32 vCPUs (AMD EPYC).", "Together these used 2.3 vCPU-hours."]}}